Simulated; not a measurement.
{"material": "Nb3Rh", "space_group": "Pm-3n (223)", "method": "Plane-wave PAW DFT in our DFT code, on a perfect, fully ordered crystal, which may really be disordered, or stable only at another pressure or temperature. The main method, r²SCAN, relaxed it at 0 K within its space group, and searched its primitive cell for a lower electronic or magnetic state. Its Fermi surface is in r²SCAN, PBEsol, LAK (the meta-GGA of Lebeda, Aschebrock and Kümmel), HSE06 and r²SCAN with spin–orbit coupling, all from that structure and any moments, with no further search. Spin–orbit coupling is left out unless it's named. The interpolated bands were cut into sheets at a row of energies, for a thermal mean at 295 K, and Chambers's formula was summed over the electrons' semiclassical orbits on them, without magnetic breakdown. Except in any section on phonons, the scattering isn't calculated. Every state is assumed to have either the same mean free path λ or the same relaxation time, whose size then cancels from the weak-field Hall coefficient. In r²SCAN, PBEsol and r²SCAN with spin–orbit coupling the sheets are the program's coarser ones, since the run with the usual ones failed. The Hall tensors for assumed scattering in r²SCAN, PBEsol and r²SCAN with spin–orbit coupling, at 295 K, and any bands' parts of them, come instead from further runs, in which our own code summed the weak-field limit of Chambers's formula over the sheets' triangles, with no orbits. Those sheets were cut at the usual accuracy.", "definitions": "The Hall tensor R is that of E = (R B) × J, and is negative for electrons. Its mean is a third of its trace. The Hall density is 1/|eR|, from that mean, and counts the carriers only for a single round pocket. ρλ is the resistivity times an equal path, and its mean is that of the mean conductivity. The Hall mobility is the size of the mean R over the mean resistivity, so in an anisotropic metal it mixes directions. It's left out where the anisotropy is extreme, or puts it above the mobility for every choice of axes. The ballistic conductance is per area of the named plane. x lies along a, y in the plane of a and b, and z at right angles to both.", "tests": "Our tests, as shares of a Hall tensor's largest component (or of 0.5e-10 m³/C, if that is more), for assumed scattering: in the main method, finer meshes and sheets moved about 4,000 metals' tensors at 0 K by a median 0.3%, about one in 100 by over 10%, and the worst by 56%. Our own sum over the triangles stands in for the orbits where the usual sheets failed, where ρλ differs over tenfold between directions, or where the tensors at 0 and 295 K lie very far apart. In PBEsol, VASP with BoltzTraP2 repeated 131 cells of up to 8 atoms within a median 2.5% for equal paths and 5% for equal times, though a tenth were over about 20% off, and the worst 73%. The finer settings moved the mean transverse magnetoresistance at 100 T nm by a median 0.3% of itself and up to 20%, where it's over 0.001%. HSE06's k-mesh is twice as coarse as the others', and neither it nor the phonons' meshes were tested.", "lab_check": "Our Hall coefficients missed their lab check, which was fixed beforehand for equal paths. In 15 nonmagnetic compounds at room temperature, two of them silicides and none an aluminide, the main method's differed from the measured ones by a median 59%, with one sign wrong, and 5 of 14 elements' signs were wrong too. For equal times the compounds' differed by 57%, with no sign wrong. With the phonons' own scattering they differed by 39%, with no sign wrong, in the 14 that gave a value. Most of the measurements are of films or were read off figures, and three doubtful ones were left out. Other studies of three of our worst misses, which we looked for only afterwards, differ from those used by up to tenfold and lie nearer to ours, so these figures may overstate our errors up to twofold.", "series": ["The Nb–Rh system: Hall coefficients", "Crystals in Pm-3n with 6 Nb and 2 X in the primitive cell: Hall coefficients"], "doubts": ["Some of these results are doubtful; see the notes after them."], "with_the_phonons'_scattering": {"method": "The linearised Boltzmann equation was solved at 295 K, at each functional's own 0 K lattice and without spin–orbit coupling, with harmonic phonons and their couplings from density-functional perturbation theory. It leaves out thermal expansion, anharmonicity, defects and all other scattering. The mean free path is ρλ over the resistivity, averaged over three axes.", "by_method": {"r²SCAN": {"Hall_coefficient_1e-10_m3_C": 0.839, "resistivity_uohm_cm": 31.4, "mean_free_path_nm": 4.7, "Hall_mobility_cm2_V_s": 2.7, "cell_lengths_A": [5.148, 5.148, 5.148]}}, "the_resistivity's_lab_check": "This method missed its lab check. At room temperature the main method differed from the measured phonon-limited resistivities of 10 compounds by a factor of 1.6 on average (7 too low). Studies of one compound can differ by 70%. It differed from 16 less certain values, most of which include defects' resistance, by a factor of 1.9 on average (15 too low)."}, "Hall_coefficient_at_295_K_for_assumed_scattering_1e-10_m3_C": {"r²SCAN": {"equal_mean_free_paths": 0.549, "equal_relaxation_times": -0.037}, "PBEsol": {"equal_mean_free_paths": -0.441, "equal_relaxation_times": -0.126}, "LAK": {"equal_mean_free_paths": 1.03, "equal_relaxation_times": 0.177}, "HSE06": {"equal_mean_free_paths": 1.27, "equal_relaxation_times": 0.387}, "r²SCAN with spin–orbit coupling": {"equal_mean_free_paths": 0.547, "equal_relaxation_times": -0.124}}, "its_mean_for_equal_paths": {"sign": "The methods disagree on its sign.", "range_across_methods_1e-10_m3_C": 1.71, "as_percent_of_their_mean_size": 220.0, "equal_times_give_the_opposite_sign_in": ["r²SCAN with spin–orbit coupling"]}, "from_that_mean": {"r²SCAN": {"sign": "as of holes", "Hall_density_1e22_per_cm3": 11.4, "Hall_density_per_atom": 1.94, "Hall_mobility_for_each_nm_of_path_cm2_V_s": 0.372}, "LAK": {"sign": "as of holes", "Hall_density_1e22_per_cm3": 6.04, "Hall_density_per_atom": 1.03, "Hall_mobility_for_each_nm_of_path_cm2_V_s": 0.68}, "HSE06": {"sign": "as of holes", "Hall_density_1e22_per_cm3": 4.93, "Hall_density_per_atom": 0.84, "Hall_mobility_for_each_nm_of_path_cm2_V_s": 0.812}}, "by_band_in_r²SCAN_for_equal_paths": {"about": "The bands near the Fermi level, upwards in energy, but for those with next to no part. Two that a screw axis sticks together on a face of the zone count as one.", "bands": [{"percent_of_the_conductivity": 4.4, "part_of_the_mean_Hall_coefficient_1e-10_m3_C": 2.1}, {"percent_of_the_conductivity": 60.6, "part_of_the_mean_Hall_coefficient_1e-10_m3_C": 0.029}, {"percent_of_the_conductivity": 35.0, "part_of_the_mean_Hall_coefficient_1e-10_m3_C": -1.57}, {"percent_of_the_conductivity": 0.0, "part_of_the_mean_Hall_coefficient_1e-10_m3_C": -0.012}]}, "magnetoresistance": {"about": "The rise of the resistivity in a field, in % and to no finer than 0.001, for equal paths. It depends only on the field times the path. A mean is over fields and currents along x, y and z. These values have no lab check.", "transverse_mean": {"r²SCAN": {"100 T nm": 1.7, "1000 T nm": 29.0}, "PBEsol": {"100 T nm": 2.2, "1000 T nm": 36.0}, "LAK": {"100 T nm": 1.4, "1000 T nm": 28.0}, "HSE06": {"100 T nm": 1.4, "1000 T nm": 27.0}, "r²SCAN with spin–orbit coupling": {"100 T nm": 1.5, "1000 T nm": 28.0}}, "longitudinal_mean": {"r²SCAN": {"100 T nm": 0.89, "1000 T nm": 7.7}, "PBEsol": {"100 T nm": 1.0, "1000 T nm": 11.0}, "LAK": {"100 T nm": 0.73, "1000 T nm": 5.7}, "HSE06": {"100 T nm": 0.64, "1000 T nm": 4.8}, "r²SCAN with spin–orbit coupling": {"100 T nm": 0.76, "1000 T nm": 7.3}}}, "Fermi_surface": {"r²SCAN": {"rho_lambda_1e-16_ohm_m2": 14.8, "mean_speed_1e5_m_s": 4.49, "ballistic_conductance_1e15_S_m2": {"(001)": 0.486, "(110)": 0.501, "(111)": 0.525}}, "PBEsol": {"rho_lambda_1e-16_ohm_m2": 13.8, "mean_speed_1e5_m_s": 3.85, "ballistic_conductance_1e15_S_m2": {"(001)": 0.521, "(110)": 0.537, "(111)": 0.562}}, "LAK": {"rho_lambda_1e-16_ohm_m2": 15.2, "mean_speed_1e5_m_s": 4.9, "ballistic_conductance_1e15_S_m2": {"(001)": 0.472, "(110)": 0.487, "(111)": 0.511}}, "HSE06": {"rho_lambda_1e-16_ohm_m2": 15.6, "mean_speed_1e5_m_s": 6.0, "ballistic_conductance_1e15_S_m2": {"(001)": 0.451, "(110)": 0.474, "(111)": 0.501}}, "r²SCAN with spin–orbit coupling": {"rho_lambda_1e-16_ohm_m2": 14.9, "mean_speed_1e5_m_s": 4.35, "ballistic_conductance_1e15_S_m2": {"(001)": 0.48, "(110)": 0.495, "(111)": 0.52}}}, "at_0_K": {"Hall_coefficient_1e-10_m3_C": {"r²SCAN": {"equal_mean_free_paths": 0.586, "equal_relaxation_times": -0.167}}, "largest_change_of_a_component_with_finer_meshes_and_sheets_in_r²SCAN": {"equal_mean_free_paths": {"1e-10_m3_C": 0.005, "percent_of_the_largest_component": 0.9}, "equal_relaxation_times": {"1e-10_m3_C": 0.002, "percent_of_the_largest_component": 1.3}}}, "copper_calculated_likewise": {"Hall_coefficient_at_295_K_1e-10_m3_C": {"with_the_phonons'_scattering": {"r²SCAN": -0.399, "PBEsol": -0.389, "RPBE": -0.477}, "equal_mean_free_paths": {"r²SCAN": -0.357, "PBEsol": -0.358, "LAK": -0.35, "HSE06": -0.375}, "equal_relaxation_times": {"r²SCAN": -0.452, "PBEsol": -0.453, "LAK": -0.444, "HSE06": -0.472}}, "transverse_magnetoresistance_at_100_T_nm_percent": {"r²SCAN": 0.027, "PBEsol": 0.027, "LAK": 0.027, "HSE06": 0.028}}, "structure_in_r²SCAN": {"conventional_cell": {"lengths_A": [5.1482, 5.1482, 5.1482], "angles_deg": [90.0, 90.0, 90.0]}, "primitive_vectors_A": [[5.1482, 0.0, 0.0], [0.0, 5.1482, 0.0], [0.0, 0.0, 5.1482]], "fractional_sites": [["Nb", 0.25, 0.0, 0.5], ["Nb", 0.75, 0.0, 0.5], ["Nb", 0.5, 0.25, 0.0], ["Nb", 0.5, 0.75, 0.0], ["Nb", 0.0, 0.5, 0.25], ["Nb", 0.0, 0.5, 0.75], ["Rh", 0.0, 0.0, 0.0], ["Rh", 0.5, 0.5, 0.5]]}, "notes_on_the_results": {"doubts": ["In HSE06 the program warned of a possible lower state, with a gap or unpaired spins, though true metals can get that warning too. None was searched for.", "In r²SCAN its bands' parts of the mean Hall coefficient for equal paths nearly cancel, so unequal scattering could change even its sign."]}, "run_times": ["r²SCAN relaxation of the crystal, with a search for lower electronic states, in our DFT code (8 atoms): 62 s on 32 vCPUs (Intel Xeon).", "r²SCAN Fermi sheets at 295 K, with their orbits in a magnetic field, in our DFT code, in which at least one calculation stopped for want of memory: 154 s on 16 vCPUs (AMD EPYC).", "r²SCAN Fermi sheets at 295 K, with their orbits in a magnetic field, in our DFT code (8 atoms): 96 s on 16 vCPUs (Intel Xeon).", "r²SCAN Fermi sheets at 0 K, with their orbits in a magnetic field, in our DFT code, 2 runs (8 atoms): 28 to 57 s each on 16 vCPUs (AMD EPYC 9755, Intel Xeon).", "PBEsol Fermi sheets at 295 K, with their orbits in a magnetic field, in our DFT code, in which at least one calculation stopped for want of memory: 118 s on 16 vCPUs (AMD EPYC).", "PBEsol Fermi sheets at 295 K, with their orbits in a magnetic field, in our DFT code (8 atoms): 61 s on 16 vCPUs (AMD EPYC 9755).", "LAK Fermi sheets at 295 K, with their orbits in a magnetic field, in our DFT code (8 atoms): 128 s on 16 vCPUs (AMD EPYC 9R45).", "HSE06 Fermi sheets at 295 K, with their orbits in a magnetic field, in our DFT code (8 atoms): 120 s on 16 vCPUs (AMD EPYC).", "r²SCAN with spin–orbit coupling Fermi sheets at 295 K, with their orbits in a magnetic field, in our DFT code, in which at least one calculation stopped for want of memory: 49 s on 16 vCPUs (AMD EPYC 9R45).", "r²SCAN with spin–orbit coupling Fermi sheets at 295 K, with their orbits in a magnetic field, in our DFT code (8 atoms): 27 s on 16 vCPUs (AMD EPYC).", "r²SCAN phonons and their Hall coefficient, in our DFT code (8 atoms): 729 s on 32 vCPUs (AMD EPYC).", "r²SCAN Fermi sheets at 295 K, for the sum over their triangles, in our DFT code, 2 runs (8 atoms): 26 to 98 s each on 16 vCPUs (AMD EPYC).", "PBEsol Fermi sheets at 295 K, for the sum over their triangles, in our DFT code, 2 runs (8 atoms): 42 to 91 s each on 16 vCPUs (AMD EPYC).", "r²SCAN with spin–orbit coupling Fermi sheets at 295 K, for the sum over their triangles, in our DFT code, 2 runs (8 atoms): 60 to 341 s each on 16 vCPUs (AMD EPYC, Intel Xeon)."]}